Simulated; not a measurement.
{"material": "Ni₂Si on N-terminated diamond(001)", "family": "contacts to diamond", "design": {"semiconductor": "diamond", "face": "(001)", "contact": "Ni2Si", "termination": "N"}, "name": "Ni₂Si on N-terminated diamond(001)", "semiconductor": "diamond", "semiconductor_face": "(001)", "contact": "Ni2Si", "contact_structure": "Co₂Si type", "contact_space_group": "Pnma", "spin": "none, so any magnetic order is left out", "terminating_element": "N", "segregated_element": null, "method": "Periodic cells of alternating semiconductor and contact, each with two interfaces and its own orientation of the contact, which takes the strain. The learned potential PET-MAD chose each cell's endings and arrangement. Our DFT code then relaxed all but the semiconductor's middle in r²SCAN (PAW, 480 eV). A barrier joins r²SCAN's Fermi level to the bulk's HSE06 band edges through the electrostatic potential in that middle, with spin–orbit coupling in the valence edge. It and the interface energy are means of the cell's two interfaces. The interface energy is against the bulk semiconductor and the strained contact, whose strain energy is the learned potential's, at the chemical potentials given, which are in the middle of any range that is left free, and against the pure element for any added atoms. That with no reservoir has each cell at the potentials that favour it least, of those that the two crystals allow. A relaxation has settled once its forces are under 0.12 eV/Å and the next step promises under 0.03 eV, or once they are under 0.35 eV/Å and two steps have gained under 0.03 eV.", "check_against_measurements": {"summary": "This method failed its comparison with measurements on such contacts. Against published hole barriers of 38 contacts on bare or terminated diamond, it was 0.62 eV off (root mean square), and 0.31 eV too high on average. The difference between two contacts or terminations was 0.66 eV off, which ties with the 0.67 eV of predicting none. Compounds and interface energies are unchecked. That comparison came before terminated faces were made to keep their order, and a rerun of most of those cases was no better. The calculated gap is 5.30 eV, against a measured 5.47 (as quoted by Baumann and Nemanich, Journal of Applied Physics 83, 2072, 1998). So these values are this method's, and aren't known to be a real contact's.", "properties": {}}, "notes": ["every interface is clean and at 0 K; the search lets the outer 3 to 4 Å of each crystal mix, which for a reactive metal can take up most or all of the contact, as that may be only 11 Å thick", "the search is short and can miss the lowest arrangement, and the barriers have no image lowering or band bending", "the k-mesh is shifted to leave out the zone's centre, so states at a band's very edge aren't sampled; a negative barrier means that the Fermi level lies in the band, and its size is rough", "VASP supplied the band edges' small steps from the k-mesh to the true extrema, and the spin–orbit shift", "each face has one terminating atom for each of its outer atoms, and the search favoured arrangements that keep that layer on it under the contact"], "electron_barrier_eV": 2.87, "hole_barrier_eV": 2.43, "hse06_band_gap_eV": 5.3, "interface_energy_J_per_m2": 3.69, "interface_energy_with_no_reservoir_J_per_m2": 3.9, "values_are": "means over the cells", "cells_without_a_result": 0, "barrier_standard_error_eV": 0.17, "barrier_standard_error_is": "from these cells' scatter", "chemical_potentials_against_the_elements_eV": {"C": 0.0, "Ni": -0.4, "Si": -0.79}, "cells": [{"contact_face": "(100)", "contact_strains_percent": [1.6, -3.7], "area_angstrom2": 50.7, "formula": "C144N16Ni50Si24", "electron_barrier_eV": 2.57, "hole_barrier_eV": 2.73, "interface_energy_J_per_m2": 3.82, "rough_electron_barriers_at_the_semiconductors_upper_and_lower_faces_from_the_field_in_its_middle_eV": [2.51, 2.62], "k_mesh": [4, 4, 1], "largest_force_eV_per_angstrom": 0.197, "relaxation_settled": true, "thickest_mixed_layer_angstrom": 0.0, "contact_atoms": 74, "contact_atoms_over_3.6_angstrom_from_the_semiconductors": 58, "structure_from_the_learned_potential": {"lattice_angstrom": [[5.035, 5.035, 0.0], [-5.035, 5.035, 0.0], [-1.593, -2.87, 33.891]], "species": ["Si", "Si", "Ni", "Ni", "Ni", "Ni", "Ni", "Ni", "Ni", "Ni", "Si", "Si", "Si", "Si", "Ni", "Ni", "Ni", "Ni", "N", "N", "N", "N", "N", "N", "N", "N", "C", "C", "C", "C", "C", "C", "C", "C", "C", "C", "C", "C", "C", "C", "C", "C", "C", "C", "C", "C", "C", "C", "C", "C", "C", "C", "C", "C", "C", "C", "C", "C", "C", "C", "C", "C", "C", "C", "C", "C", "C", "C", "C", "C", "C", "C", "C", "C", "C", "C", "C", "C", "C", "C", "C", "C", "C", "C", "C", "C", "C", "C", "C", "C", "C", "C", "C", "C", "C", "C", "C", "C", "C", "C", "C", "C", "C", "C", "C", "C", "C", "C", "C", "C", "C", "C", "C", "C", "C", "C", "C", "C", "C", "C", "C", "C", "C", "C", "C", "C", "C", "C", "C", "C", "C", "C", "C", "C", "C", "C", "C", "C", "C", "C", "C", "C", "C", "C", "C", "C", "C", "C", "C", "C", "C", "C", "C", "C", "C", "C", "C", "C", "C", "C", "C", "C", "C", "C", "C", "C", "C", "C", "C", "C", "N", "N", "N", "N", "N", "N", "N", "N", "Ni", "Ni", "Ni", "Ni", "Ni", "Ni", "Si", "Si", "Si", "Si", "Ni", "Ni", "Ni", "Ni", "Ni", "Ni", "Ni", "Ni", "Si", "Si", "Si", "Si", "Ni", "Ni", "Ni", "Ni", "Ni", "Ni", "Ni", "Ni", "Si", "Si", "Si", "Si", "Ni", "Ni", "Ni", "Ni", "Ni", "Ni", "Ni", "Ni", "Si", "Si", "Si", "Si", "Ni", "Ni", "Ni", "Ni", "Ni", "Ni", "Ni", "Ni", "Si", "Si"], "cartesian_positions_angstrom": [[-0.141, 8.68, -13.263], [2.394, 6.178, -13.257], [-3.695, 5.114, -12.244], [-1.194, 2.572, -12.121], [1.28, 7.582, -11.867], [3.8, 5.058, -11.866], [1.188, 4.98, -11.851], [-1.332, 7.493, -11.846], [1.28, 2.534, -11.773], [-1.238, 5.048, -11.774], [0.01, 1.254, -10.326], [-2.506, 3.775, -10.326], [0.006, 6.328, -10.294], [2.524, 3.813, -10.294], [0.028, 8.834, -10.257], [2.536, 6.311, -10.253], [-2.55, 6.232, -10.217], [-0.019, 3.73, -10.215], [1.242, 6.305, -8.861], [3.76, 3.787, -8.865], [-1.239, 1.266, -8.852], [-1.248, 6.286, -8.851], [-3.752, 3.782, -8.851], [1.27, 3.769, -8.852], [-1.278, 3.766, -8.842], [1.232, 1.245, -8.832], [1.26, 7.559, -8.004], [1.256, 5.033, -8.007], [3.774, 5.04, -8.005], [-1.263, 7.553, -8.004], [1.255, 2.512, -7.998], [-1.261, 5.025, -7.997], [-3.78, 5.03, -7.992], [-1.264, 2.519, -7.998], [2.512, 5.04, -7.115], [-0.0, 7.558, -7.117], [2.513, 2.514, -7.115], [0.001, 5.029, -7.115], [2.515, 7.547, -7.109], [-0.004, 2.522, -7.111], [-2.518, 5.04, -7.107], [-0.006, 10.065, -7.112], [-2.518, 6.296, -6.222], [-2.523, 3.776, -6.221], [0.002, 1.258, -6.228], [-0.005, 6.294, -6.232], [2.522, 3.776, -6.224], [-0.001, 3.775, -6.22], [2.516, 6.294, -6.223], [-0.003, 8.812, -6.226], [3.78, 3.776, -5.334], [1.253, 6.292, -5.343], [-3.783, 3.774, -5.334], [-1.26, 6.295, -5.337], [1.259, 3.779, -5.338], [1.258, 1.261, -5.336], [3.779, 6.293, -5.34], [-1.263, 3.775, -5.334], [1.258, 5.036, -4.449], [-1.258, 7.553, -4.448], [3.778, 5.036, -4.448], [-1.26, 2.514, -4.448], [-1.259, 5.036, -4.449], [1.26, 7.548, -4.45], [1.26, 2.52, -4.448], [-3.776, 5.036, -4.45], [0.0, 0.0, -3.561], [0.0, 2.518, -3.561], [-2.518, 2.518, -3.561], [-2.518, 5.036, -3.561], [2.518, 2.518, -3.561], [2.518, 5.036, -3.561], [0.0, 5.036, -3.561], [0.0, 7.553, -3.561], [0.0, 1.259, -2.67], [0.0, 3.777, -2.67], [-2.518, 3.777, -2.67], [-2.518, 6.294, -2.67], [2.518, 3.777, -2.67], [2.518, 6.294, -2.67], [0.0, 6.294, -2.67], [0.0, 8.812, -2.67], [-3.777, 3.777, -1.78], [1.259, 1.259, -1.78], [-1.259, 1.259, -1.78], [-1.259, 3.777, -1.78], [-1.259, 6.294, -1.78], [3.777, 3.777, -1.78], [1.259, 3.777, -1.78], [1.259, 6.294, -1.78], [-3.777, 5.036, -0.89], [1.259, 2.518, -0.89], [-1.259, 2.518, -0.89], [-1.259, 5.036, -0.89], [-1.259, 7.553, -0.89], [3.777, 5.036, -0.89], [1.259, 5.036, -0.89], [1.259, 7.553, -0.89], [-2.518, 2.518, 0.0], [-2.518, 5.036, 0.0], [0.0, 0.0, 0.0], [0.0, 2.518, 0.0], [0.0, 5.036, 0.0], [0.0, 7.553, 0.0], [2.518, 2.518, 0.0], [2.518, 5.036, 0.0], [-2.518, 3.777, 0.89], [-2.518, 6.294, 0.89], [0.0, 1.259, 0.89], [0.0, 3.777, 0.89], [0.0, 6.294, 0.89], [0.0, 8.812, 0.89], [2.518, 3.777, 0.89], [2.518, 6.294, 0.89], [-1.259, 1.259, 1.78], [-1.259, 3.777, 1.78], [-3.777, 3.777, 1.78], [1.259, 1.259, 1.78], [1.259, 3.777, 1.78], [1.259, 6.294, 1.78], [-1.259, 6.294, 1.78], [3.777, 3.777, 1.78], [-1.259, 2.518, 2.67], [-1.259, 5.036, 2.67], [-3.777, 5.036, 2.67], [1.259, 2.518, 2.67], [1.259, 5.036, 2.67], [1.259, 7.553, 2.67], [-1.259, 7.553, 2.67], [3.777, 5.036, 2.67], [0.0, 0.0, 3.561], [0.0, 2.518, 3.561], [-2.518, 2.518, 3.561], [-2.518, 5.036, 3.561], [2.518, 2.518, 3.561], [2.518, 5.036, 3.561], [0.0, 5.036, 3.561], [0.0, 7.553, 3.561], [0.0, 6.294, 4.449], [2.526, 3.778, 4.451], [-0.009, 8.813, 4.45], [2.52, 6.296, 4.446], [-0.005, 1.258, 4.451], [-2.515, 3.777, 4.446], [-2.517, 6.294, 4.454], [-0.0, 3.777, 4.448], [-1.256, 6.291, 5.346], [-1.262, 1.256, 5.344], [1.259, 8.805, 5.328], [-1.261, 3.767, 5.339], [1.262, 6.288, 5.338], [1.262, 3.772, 5.335], [-3.782, 6.306, 5.338], [3.778, 3.763, 5.352], [-1.257, 2.517, 6.235], [1.26, 7.548, 6.221], [-1.262, 7.544, 6.243], [-1.259, 5.028, 6.229], [1.255, 2.525, 6.236], [3.78, 5.027, 6.231], [-3.774, 5.037, 6.209], [1.253, 5.028, 6.227], [2.515, 7.554, 7.11], [0.007, 7.539, 7.114], [0.012, 10.062, 7.105], [0.001, 2.52, 7.127], [-2.522, 5.05, 7.112], [2.514, 5.028, 7.112], [-0.002, 5.035, 7.131], [-2.524, 7.555, 7.136], [-2.517, 3.801, 7.937], [-0.002, 8.788, 7.939], [2.515, 6.276, 7.939], [-0.001, 1.267, 7.941], [-0.016, 6.289, 7.976], [2.5, 3.776, 7.974], [0.01, 3.78, 7.989], [-2.508, 6.298, 7.993], [-3.773, 3.788, 9.287], [-1.257, 1.269, 9.288], [1.284, 6.181, 9.344], [-1.234, 8.698, 9.343], [-1.309, 3.869, 9.358], [1.208, 1.35, 9.36], [1.251, 3.764, 9.51], [-1.266, 6.281, 9.511], [-0.039, 10.031, 10.789], [2.479, 7.514, 10.789], [0.089, 7.607, 11.059], [2.607, 5.089, 11.059], [-2.621, 4.976, 11.124], [-0.104, 2.457, 11.125], [-2.527, 7.548, 11.287], [-0.009, 5.029, 11.287], [1.79, 6.828, 12.779], [-0.728, 9.345, 12.779], [-1.495, 3.553, 12.706], [-4.012, 6.07, 12.706], [2.146, 4.665, 13.185], [-0.373, 7.181, 13.184], [0.597, 3.122, 13.429], [-1.922, 5.639, 13.433], [-1.137, 1.386, 13.955], [-3.657, 3.901, 13.959], [0.43, 5.467, 14.511], [-2.089, 7.985, 14.511], [-1.352, 3.69, 15.044], [-3.868, 6.206, 15.044], [2.053, 7.089, 15.205], [-0.467, 9.609, 15.205], [0.792, 3.313, 15.703], [-1.726, 5.831, 15.708], [2.422, 4.942, 15.953], [-0.094, 7.461, 15.946], [-0.83, 1.692, 16.46], [-3.35, 4.207, 16.468], [-0.002, 5.034, 17.003], [-2.523, 7.555, 17.003], [1.769, 6.81, 17.535], [-0.745, 9.323, 17.536], [-1.631, 3.405, 17.772], [-4.151, 5.925, 17.771], [2.14, 4.657, 18.248], [-0.38, 7.172, 18.24], [0.502, 3.022, 18.412], [-2.022, 5.534, 18.402], [-1.264, 1.256, 18.91], [-3.787, 3.769, 18.935], [0.283, 5.328, 19.539], [-2.223, 7.836, 19.54], [-1.538, 3.484, 20.104], [-4.064, 6.011, 20.103], [1.834, 6.859, 20.016], [-0.702, 9.395, 20.018]]}, "structure_relaxed_in_r2scan": {"lattice_angstrom": [[5.035, 5.035, 0.0], [-5.035, 5.035, 0.0], [-1.549, -2.775, 33.952]], "species": ["Si", "Si", "Ni", "Ni", "Ni", "Ni", "Ni", "Ni", "Ni", "Ni", "Si", "Si", "Si", "Si", "Ni", "Ni", "Ni", "Ni", "N", "N", "N", "N", "N", "N", "N", "N", "C", "C", "C", "C", "C", "C", "C", "C", "C", "C", "C", "C", "C", "C", "C", "C", "C", "C", "C", "C", "C", "C", "C", "C", "C", "C", "C", "C", "C", "C", "C", "C", "C", "C", "C", "C", "C", "C", "C", "C", "C", "C", "C", "C", "C", "C", "C", "C", "C", "C", "C", "C", "C", "C", "C", "C", "C", "C", "C", "C", "C", "C", "C", "C", "C", "C", "C", "C", "C", "C", "C", "C", "C", "C", "C", "C", "C", "C", "C", "C", "C", "C", "C", "C", "C", "C", "C", "C", "C", "C", "C", "C", "C", "C", "C", "C", "C", "C", "C", "C", "C", "C", "C", "C", "C", "C", "C", "C", "C", "C", "C", "C", "C", "C", "C", "C", "C", "C", "C", "C", "C", "C", "C", "C", "C", "C", "C", "C", "C", "C", "C", "C", "C", "C", "C", "C", "C", "C", "C", "C", "C", "C", "C", "C", "N", "N", "N", "N", "N", "N", "N", "N", "Ni", "Ni", "Ni", "Ni", "Ni", "Ni", "Si", "Si", "Si", "Si", "Ni", "Ni", "Ni", "Ni", "Ni", "Ni", "Ni", "Ni", "Si", "Si", "Si", "Si", "Ni", "Ni", "Ni", "Ni", "Ni", "Ni", "Ni", "Ni", "Si", "Si", "Si", "Si", "Ni", "Ni", "Ni", "Ni", "Ni", "Ni", "Ni", "Ni", "Si", "Si", "Si", "Si", "Ni", "Ni", "Ni", "Ni", "Ni", "Ni", "Ni", "Ni", "Si", "Si"], "cartesian_positions_angstrom": [[-0.116, 8.678, -13.296], [2.404, 6.164, -13.297], [-3.689, 5.125, -12.241], [-1.18, 2.602, -12.21], [1.324, 7.604, -11.911], [3.846, 5.089, -11.914], [1.198, 4.96, -11.892], [-1.319, 7.48, -11.886], [1.274, 2.53, -11.752], [-1.244, 5.049, -11.754], [0.01, 1.26, -10.333], [-2.507, 3.779, -10.334], [0.024, 6.337, -10.326], [2.543, 3.823, -10.326], [0.031, 8.826, -10.285], [2.546, 6.301, -10.284], [-2.532, 6.256, -10.218], [-0.012, 3.744, -10.216], [1.242, 6.304, -8.865], [3.761, 3.788, -8.865], [-1.232, 1.265, -8.856], [-1.233, 6.29, -8.848], [-3.75, 3.78, -8.856], [1.286, 3.775, -8.848], [-1.288, 3.765, -8.836], [1.229, 1.25, -8.836], [1.26, 7.556, -8.02], [1.255, 5.037, -8.017], [3.78, 5.041, -8.02], [-1.264, 7.555, -8.02], [1.26, 2.516, -8.011], [-1.261, 5.031, -8.011], [-3.775, 5.034, -8.01], [-1.258, 2.516, -8.007], [2.517, 5.041, -7.127], [-0.003, 7.559, -7.127], [2.517, 2.512, -7.119], [-0.002, 5.032, -7.122], [2.517, 7.548, -7.121], [0.003, 2.52, -7.117], [-2.518, 5.039, -7.116], [0.002, 10.064, -7.121], [-2.516, 6.293, -6.225], [-2.515, 3.776, -6.231], [-0.005, 1.256, -6.232], [0.004, 6.296, -6.236], [2.515, 3.778, -6.236], [0.003, 3.776, -6.229], [2.516, 6.294, -6.232], [-0.005, 8.811, -6.23], [3.772, 3.775, -5.34], [1.26, 6.297, -5.339], [-3.777, 3.777, -5.344], [-1.255, 6.294, -5.341], [1.259, 3.775, -5.337], [1.255, 1.256, -5.342], [3.774, 6.294, -5.338], [-1.256, 3.777, -5.339], [1.259, 5.036, -4.451], [-1.259, 7.552, -4.45], [3.776, 5.034, -4.45], [-1.259, 2.518, -4.45], [-1.258, 5.035, -4.45], [1.259, 7.557, -4.45], [1.259, 2.513, -4.45], [-3.776, 5.034, -4.45], [0.0, 0.0, -3.561], [0.0, 2.518, -3.561], [-2.518, 2.518, -3.561], [-2.518, 5.036, -3.561], [2.518, 2.518, -3.561], [2.518, 5.036, -3.561], [0.0, 5.036, -3.561], [0.0, 7.553, -3.561], [0.0, 1.259, -2.67], [0.0, 3.777, -2.67], [-2.518, 3.777, -2.67], [-2.518, 6.294, -2.67], [2.518, 3.777, -2.67], [2.518, 6.294, -2.67], [0.0, 6.294, -2.67], [0.0, 8.812, -2.67], [-3.777, 3.777, -1.78], [1.259, 1.259, -1.78], [-1.259, 1.259, -1.78], [-1.259, 3.777, -1.78], [-1.259, 6.294, -1.78], [3.777, 3.777, -1.78], [1.259, 3.777, -1.78], [1.259, 6.294, -1.78], [-3.777, 5.036, -0.89], [1.259, 2.518, -0.89], [-1.259, 2.518, -0.89], [-1.259, 5.036, -0.89], [-1.259, 7.553, -0.89], [3.777, 5.036, -0.89], [1.259, 5.036, -0.89], [1.259, 7.553, -0.89], [-2.518, 2.518, 0.0], [-2.518, 5.036, 0.0], [0.0, 0.0, 0.0], [0.0, 2.518, 0.0], [0.0, 5.036, 0.0], [0.0, 7.553, 0.0], [2.518, 2.518, 0.0], [2.518, 5.036, 0.0], [-2.518, 3.777, 0.89], [-2.518, 6.294, 0.89], [0.0, 1.259, 0.89], [0.0, 3.777, 0.89], [0.0, 6.294, 0.89], [0.0, 8.812, 0.89], [2.518, 3.777, 0.89], [2.518, 6.294, 0.89], [-1.259, 1.259, 1.78], [-1.259, 3.777, 1.78], [-3.777, 3.777, 1.78], [1.259, 1.259, 1.78], [1.259, 3.777, 1.78], [1.259, 6.294, 1.78], [-1.259, 6.294, 1.78], [3.777, 3.777, 1.78], [-1.259, 2.518, 2.67], [-1.259, 5.036, 2.67], [-3.777, 5.036, 2.67], [1.259, 2.518, 2.67], [1.259, 5.036, 2.67], [1.259, 7.553, 2.67], [-1.259, 7.553, 2.67], [3.777, 5.036, 2.67], [0.0, 0.0, 3.561], [0.0, 2.518, 3.561], [-2.518, 2.518, 3.561], [-2.518, 5.036, 3.561], [2.518, 2.518, 3.561], [2.518, 5.036, 3.561], [0.0, 5.036, 3.561], [0.0, 7.553, 3.561], [-0.0, 6.294, 4.451], [2.516, 3.776, 4.451], [0.001, 8.811, 4.45], [2.52, 6.293, 4.45], [-0.0, 1.259, 4.45], [-2.514, 3.777, 4.449], [-2.518, 6.294, 4.45], [-0.001, 3.777, 4.45], [-1.259, 6.296, 5.343], [-1.258, 1.257, 5.342], [1.261, 8.811, 5.339], [-1.259, 3.778, 5.344], [1.261, 6.294, 5.341], [1.258, 3.775, 5.344], [-3.778, 6.297, 5.341], [3.777, 3.769, 5.34], [-1.26, 2.52, 6.229], [1.26, 7.55, 6.231], [-1.259, 7.549, 6.237], [-1.257, 5.04, 6.231], [1.26, 2.519, 6.234], [3.777, 5.026, 6.227], [-3.778, 5.039, 6.226], [1.26, 5.034, 6.23], [2.518, 7.557, 7.12], [0.004, 7.542, 7.13], [-0.001, 10.075, 7.117], [-0.002, 2.527, 7.125], [-2.52, 5.044, 7.122], [2.521, 5.026, 7.125], [0.001, 5.034, 7.134], [-2.519, 7.553, 7.14], [-2.512, 3.802, 7.941], [0.001, 8.794, 7.952], [2.518, 6.274, 7.953], [0.006, 1.283, 7.941], [-0.019, 6.285, 7.978], [2.5, 3.772, 7.978], [0.014, 3.781, 7.987], [-2.504, 6.296, 7.987], [-3.761, 3.798, 9.308], [-1.243, 1.28, 9.308], [1.278, 6.156, 9.37], [-1.239, 8.674, 9.37], [-1.295, 3.893, 9.398], [1.223, 1.376, 9.398], [1.252, 3.769, 9.549], [-1.266, 6.287, 9.55], [-0.036, 10.031, 10.82], [2.482, 7.513, 10.82], [0.111, 7.629, 11.077], [2.628, 5.11, 11.077], [-2.647, 4.983, 11.164], [-0.128, 2.466, 11.165], [-2.51, 7.571, 11.31], [0.007, 5.054, 11.31], [1.811, 6.84, 12.818], [-0.707, 9.358, 12.818], [-1.484, 3.57, 12.742], [-4.002, 6.088, 12.742], [2.149, 4.66, 13.192], [-0.369, 7.177, 13.192], [0.605, 3.125, 13.445], [-1.914, 5.642, 13.445], [-1.14, 1.368, 14.007], [-3.659, 3.885, 14.01], [0.446, 5.481, 14.534], [-2.073, 8.0, 14.534], [-1.344, 3.696, 15.085], [-3.862, 6.213, 15.085], [2.082, 7.111, 15.276], [-0.437, 9.631, 15.276], [0.814, 3.336, 15.69], [-1.703, 5.854, 15.69], [2.453, 4.969, 15.933], [-0.062, 7.488, 15.926], [-0.808, 1.715, 16.537], [-3.326, 4.233, 16.539], [-0.044, 4.996, 17.02], [-2.561, 7.513, 17.019], [1.751, 6.79, 17.598], [-0.766, 9.306, 17.599], [-1.65, 3.386, 17.872], [-4.168, 5.903, 17.872], [2.118, 4.642, 18.184], [-0.403, 7.155, 18.173], [0.508, 3.025, 18.442], [-2.013, 5.54, 18.443], [-1.265, 1.258, 18.99], [-3.788, 3.771, 18.999], [0.339, 5.378, 19.524], [-2.174, 7.893, 19.523], [-1.494, 3.565, 20.155], [-4.011, 6.085, 20.155], [1.88, 6.902, 20.124], [-0.647, 9.43, 20.126]]}}, {"contact_face": "(001)", "contact_strains_percent": [2.1, 2.1], "area_angstrom2": 38.0, "formula": "C126N12Ni40Si22", "electron_barrier_eV": 3.15, "hole_barrier_eV": 2.14, "interface_energy_J_per_m2": 3.61, "rough_electron_barriers_at_the_semiconductors_upper_and_lower_faces_from_the_field_in_its_middle_eV": [3.33, 2.98], "k_mesh": [6, 4, 1], "largest_force_eV_per_angstrom": 0.346, "relaxation_settled": true, "thickest_mixed_layer_angstrom": 0.0, "contact_atoms": 62, "contact_atoms_over_3.6_angstrom_from_the_semiconductors": 51, "structure_from_the_learned_potential": {"lattice_angstrom": [[5.035, 0.0, 0.0], [0.0, 7.553, 0.0], [-2.422, 1.365, 39.236]], "species": ["Ni", "Ni", "Ni", "Ni", "Si", "Si", "Ni", "Ni", "Ni", "Ni", "Si", "Si", "N", "N", "N", "N", "N", "N", "C", "C", "C", "C", "C", "C", "C", "C", "C", "C", "C", "C", "C", "C", "C", "C", "C", "C", "C", "C", "C", "C", "C", "C", "C", "C", "C", "C", "C", "C", "C", "C", "C", "C", "C", "C", "C", "C", "C", "C", "C", "C", "C", "C", "C", "C", "C", "C", "C", "C", "C", "C", "C", "C", "C", "C", "C", "C", "C", "C", "C", "C", "C", "C", "C", "C", "C", "C", "C", "C", "C", "C", "C", "C", "C", "C", "C", "C", "C", "C", "C", "C", "C", "C", "C", "C", "C", "C", "C", "C", "C", "C", "C", "C", "C", "C", "C", "C", "C", "C", "C", "C", "C", "C", "C", "C", "C", "C", "C", "C", "C", "C", "C", "C", "C", "C", "C", "C", "C", "C", "C", "C", "C", "C", "C", "C", "N", "N", "N", "N", "N", "N", "Si", "Ni", "Si", "Ni", "Ni", "Ni", "Si", "Si", "Ni", "Ni", "Ni", "Ni", "Si", "Si", "Ni", "Ni", "Ni", "Ni", "Si", "Si", "Ni", "Ni", "Ni", "Ni", "Si", "Si", "Ni", "Ni", "Ni", "Ni", "Si", "Si", "Ni", "Ni", "Ni", "Ni", "Si", "Si", "Ni", "Ni", "Ni", "Ni", "Si", "Si", "Ni", "Ni", "Ni", "Ni", "Si", "Si"], "cartesian_positions_angstrom": [[0.146, 1.132, -13.051], [0.084, 4.855, -12.953], [1.788, 6.952, -12.137], [1.69, 2.985, -12.097], [4.165, 2.786, -11.932], [4.543, 6.864, -11.83], [3.202, 5.017, -11.599], [5.034, 1.198, -10.374], [0.015, 3.932, -10.309], [2.565, 1.247, -10.285], [2.484, 3.628, -10.111], [2.491, 6.414, -10.06], [1.253, 1.246, -8.9], [3.815, 1.243, -8.887], [3.782, 3.772, -8.858], [1.242, 6.284, -8.821], [1.256, 3.782, -8.838], [3.761, 6.312, -8.809], [3.794, 2.505, -8.017], [1.251, 7.535, -8.019], [1.247, 2.504, -8.018], [3.787, 7.539, -8.002], [3.772, 5.059, -8.0], [1.267, 5.052, -7.987], [2.518, 2.513, -7.13], [5.038, 5.041, -7.116], [0.005, 7.552, -7.114], [5.035, 2.517, -7.125], [2.516, 0.016, -7.114], [2.524, 5.034, -7.098], [5.036, 3.778, -6.232], [2.521, 1.262, -6.23], [0.005, 1.26, -6.237], [2.518, 3.775, -6.224], [0.002, 6.297, -6.22], [2.519, 6.301, -6.223], [3.783, 1.262, -5.343], [1.257, 3.773, -5.338], [3.779, 3.77, -5.338], [1.262, 6.298, -5.332], [3.777, 6.294, -5.332], [1.26, 1.263, -5.343], [3.777, 5.031, -4.449], [1.259, 5.035, -4.449], [3.778, 2.514, -4.448], [1.256, 2.515, -4.448], [3.776, 7.558, -4.451], [1.259, 7.56, -4.449], [2.518, 0.0, -3.561], [2.518, 2.518, -3.561], [2.518, 5.036, -3.561], [0.0, 0.0, -3.561], [0.0, 2.518, -3.561], [0.0, 5.036, -3.561], [2.518, 1.259, -2.67], [2.518, 3.777, -2.67], [2.518, 6.294, -2.67], [0.0, 1.259, -2.67], [0.0, 3.777, -2.67], [5.036, 6.294, -2.67], [3.777, 6.294, -1.78], [3.777, 1.259, -1.78], [3.777, 3.777, -1.78], [1.259, 6.294, -1.78], [1.259, 1.259, -1.78], [1.259, 3.777, -1.78], [3.777, 7.553, -0.89], [3.777, 2.518, -0.89], [3.777, 5.036, -0.89], [1.259, 7.553, -0.89], [1.259, 2.518, -0.89], [1.259, 5.036, -0.89], [0.0, 5.036, 0.0], [0.0, 0.0, 0.0], [0.0, 2.518, 0.0], [2.518, 5.036, 0.0], [2.518, 0.0, 0.0], [2.518, 2.518, 0.0], [0.0, 6.294, 0.89], [0.0, 1.259, 0.89], [0.0, 3.777, 0.89], [2.518, 6.294, 0.89], [2.518, 1.259, 0.89], [2.518, 3.777, 0.89], [1.259, 3.777, 1.78], [1.259, 6.294, 1.78], [1.259, 1.259, 1.78], [3.777, 3.777, 1.78], [3.777, 6.294, 1.78], [3.777, 1.259, 1.78], [1.259, 5.036, 2.67], [1.259, 7.553, 2.67], [1.259, 2.518, 2.67], [3.777, 5.036, 2.67], [3.777, 7.553, 2.67], [3.777, 2.518, 2.67], [2.518, 2.518, 3.561], [2.518, 5.036, 3.561], [2.518, 0.0, 3.561], [5.036, 2.518, 3.561], [5.036, 5.036, 3.561], [5.036, 0.0, 3.561], [2.514, 1.26, 4.449], [2.516, 3.774, 4.448], [-0.001, 3.777, 4.449], [-0.002, 1.262, 4.449], [-0.003, 6.291, 4.449], [2.522, 6.296, 4.45], [3.778, 6.292, 5.34], [3.775, 3.776, 5.334], [3.774, 1.264, 5.333], [1.256, 1.258, 5.334], [1.258, 3.773, 5.338], [1.26, 6.29, 5.331], [3.773, 5.031, 6.222], [3.773, 7.557, 6.22], [1.255, -0.002, 6.216], [3.772, 2.52, 6.226], [1.253, 5.033, 6.221], [1.26, 2.514, 6.223], [-0.002, 7.556, 7.105], [2.514, 5.036, 7.11], [5.032, 5.031, 7.105], [2.513, 7.549, 7.106], [5.035, 2.515, 7.111], [2.514, 2.519, 7.116], [-0.004, 6.294, 7.988], [-0.002, 3.774, 8.003], [2.515, 6.296, 7.996], [2.51, 1.255, 8.0], [-0.004, 1.257, 8.003], [2.513, 3.776, 8.002], [3.776, 6.292, 8.869], [3.772, 1.254, 8.88], [1.251, 6.298, 8.87], [3.77, 3.774, 8.882], [1.254, 1.25, 8.885], [1.258, 3.775, 8.887], [3.762, 2.513, 9.782], [1.266, 5.039, 9.782], [3.766, 7.551, 9.781], [3.765, 5.035, 9.784], [1.266, -0.002, 9.791], [1.26, 2.511, 9.792], [5.031, 2.517, 10.57], [2.51, 2.517, 10.604], [2.514, 5.044, 10.603], [-0.001, 5.043, 10.602], [2.518, 7.55, 10.611], [5.03, 7.551, 10.615], [4.978, 6.29, 11.883], [2.563, 6.292, 12.068], [4.832, 2.536, 12.277], [2.558, 2.523, 12.454], [4.195, 0.579, 13.261], [4.184, 4.472, 13.277], [1.927, 4.429, 13.54], [1.941, 0.613, 13.541], [0.711, 6.301, 14.015], [0.76, 2.516, 14.245], [3.203, 6.301, 14.748], [3.264, 2.522, 14.814], [4.51, 0.628, 15.485], [4.511, 4.415, 15.496], [1.799, 0.62, 15.816], [1.8, 4.422, 15.814], [0.089, 2.519, 16.654], [0.12, 6.299, 16.604], [2.394, 2.52, 17.006], [2.429, 6.298, 16.996], [3.666, 0.624, 17.677], [3.664, 4.415, 17.68], [1.147, 0.63, 18.263], [1.146, 4.409, 18.257], [4.933, 2.52, 18.927], [4.912, 6.297, 18.893], [2.621, 2.518, 19.272], [2.615, 6.298, 19.266], [4.331, 0.632, 20.112], [4.33, 4.408, 20.111], [2.032, 0.633, 20.477], [2.028, 4.407, 20.462], [0.768, 2.518, 21.131], [0.773, 6.298, 21.084], [3.283, 2.519, 21.722], [3.283, 6.298, 21.725], [4.546, 0.639, 22.372], [4.553, 4.402, 22.368], [1.823, 0.627, 22.759], [1.829, 4.414, 22.734], [0.105, 2.519, 23.579], [0.153, 6.299, 23.498], [2.407, 2.517, 23.93], [2.45, 6.3, 23.976], [3.706, 0.637, 24.609], [3.699, 4.395, 24.587], [1.195, 0.602, 25.256], [1.152, 4.444, 25.154], [5.076, 2.549, 25.872], [4.795, 6.314, 25.664]]}, "structure_relaxed_in_r2scan": {"lattice_angstrom": [[5.035, 0.0, 0.0], [0.0, 7.553, 0.0], [-2.384, 1.374, 39.255]], "species": ["Ni", "Ni", "Ni", "Ni", "Si", "Si", "Ni", "Ni", "Ni", "Ni", "Si", "Si", "N", "N", "N", "N", "N", "N", "C", "C", "C", "C", "C", "C", "C", "C", "C", "C", "C", "C", "C", "C", "C", "C", "C", "C", "C", "C", "C", "C", "C", "C", "C", "C", "C", "C", "C", "C", "C", "C", "C", "C", "C", "C", "C", "C", "C", "C", "C", "C", "C", "C", "C", "C", "C", "C", "C", "C", "C", "C", "C", "C", "C", "C", "C", "C", "C", "C", "C", "C", "C", "C", "C", "C", "C", "C", "C", "C", "C", "C", "C", "C", "C", "C", "C", "C", "C", "C", "C", "C", "C", "C", "C", "C", "C", "C", "C", "C", "C", "C", "C", "C", "C", "C", "C", "C", "C", "C", "C", "C", "C", "C", "C", "C", "C", "C", "C", "C", "C", "C", "C", "C", "C", "C", "C", "C", "C", "C", "C", "C", "C", "C", "C", "C", "N", "N", "N", "N", "N", "N", "Si", "Ni", "Si", "Ni", "Ni", "Ni", "Si", "Si", "Ni", "Ni", "Ni", "Ni", "Si", "Si", "Ni", "Ni", "Ni", "Ni", "Si", "Si", "Ni", "Ni", "Ni", "Ni", "Si", "Si", "Ni", "Ni", "Ni", "Ni", "Si", "Si", "Ni", "Ni", "Ni", "Ni", "Si", "Si", "Ni", "Ni", "Ni", "Ni", "Si", "Si", "Ni", "Ni", "Ni", "Ni", "Si", "Si"], "cartesian_positions_angstrom": [[0.089, 1.133, -13.119], [-0.002, 4.865, -13.035], [1.722, 6.954, -12.158], [1.643, 2.994, -12.148], [4.131, 2.78, -11.976], [4.462, 6.889, -11.906], [3.166, 5.013, -11.63], [5.02, 1.177, -10.445], [-0.001, 3.871, -10.347], [2.55, 1.256, -10.316], [2.481, 3.627, -10.13], [2.498, 6.412, -10.078], [1.246, 1.24, -8.889], [3.799, 1.235, -8.885], [3.771, 3.762, -8.856], [1.243, 6.284, -8.832], [1.256, 3.782, -8.84], [3.768, 6.31, -8.828], [3.797, 2.496, -8.029], [1.249, 7.534, -8.023], [1.253, 2.495, -8.026], [3.783, 7.535, -8.015], [3.767, 5.058, -8.011], [1.251, 5.057, -7.998], [2.522, 2.505, -7.132], [5.027, 5.039, -7.12], [-0.0, 7.557, -7.122], [5.04, 2.506, -7.128], [2.514, 0.016, -7.119], [2.512, 5.028, -7.105], [5.032, 3.772, -6.238], [2.524, 1.26, -6.23], [0.007, 1.256, -6.232], [2.518, 3.765, -6.231], [-0.003, 6.298, -6.231], [2.515, 6.3, -6.232], [3.783, 1.255, -5.339], [1.255, 3.774, -5.342], [3.776, 3.772, -5.339], [1.257, 6.292, -5.34], [3.772, 6.291, -5.342], [1.263, 1.259, -5.338], [3.776, 5.034, -4.45], [1.26, 5.034, -4.45], [3.779, 2.513, -4.451], [1.259, 2.517, -4.45], [3.777, 7.548, -4.45], [1.258, 7.551, -4.45], [2.518, 0.0, -3.561], [2.518, 2.518, -3.561], [2.518, 5.036, -3.561], [0.0, 0.0, -3.561], [0.0, 2.518, -3.561], [0.0, 5.036, -3.561], [2.518, 1.259, -2.67], [2.518, 3.777, -2.67], [2.518, 6.294, -2.67], [0.0, 1.259, -2.67], [0.0, 3.777, -2.67], [5.036, 6.294, -2.67], [3.777, 6.294, -1.78], [3.777, 1.259, -1.78], [3.777, 3.777, -1.78], [1.259, 6.294, -1.78], [1.259, 1.259, -1.78], [1.259, 3.777, -1.78], [3.777, 7.553, -0.89], [3.777, 2.518, -0.89], [3.777, 5.036, -0.89], [1.259, 7.553, -0.89], [1.259, 2.518, -0.89], [1.259, 5.036, -0.89], [0.0, 5.036, 0.0], [0.0, 0.0, 0.0], [0.0, 2.518, 0.0], [2.518, 5.036, 0.0], [2.518, 0.0, 0.0], [2.518, 2.518, 0.0], [0.0, 6.294, 0.89], [0.0, 1.259, 0.89], [0.0, 3.777, 0.89], [2.518, 6.294, 0.89], [2.518, 1.259, 0.89], [2.518, 3.777, 0.89], [1.259, 3.777, 1.78], [1.259, 6.294, 1.78], [1.259, 1.259, 1.78], [3.777, 3.777, 1.78], [3.777, 6.294, 1.78], [3.777, 1.259, 1.78], [1.259, 5.036, 2.67], [1.259, 7.553, 2.67], [1.259, 2.518, 2.67], [3.777, 5.036, 2.67], [3.777, 7.553, 2.67], [3.777, 2.518, 2.67], [2.518, 2.518, 3.561], [2.518, 5.036, 3.561], [2.518, 0.0, 3.561], [5.036, 2.518, 3.561], [5.036, 5.036, 3.561], [5.036, 0.0, 3.561], [2.519, 1.259, 4.451], [2.52, 3.774, 4.451], [0.001, 3.777, 4.451], [-0.002, 1.259, 4.453], [0.004, 6.294, 4.452], [2.524, 6.296, 4.45], [3.781, 6.292, 5.341], [3.777, 3.782, 5.34], [3.775, 1.264, 5.345], [1.26, 1.259, 5.339], [1.261, 3.78, 5.34], [1.265, 6.288, 5.338], [3.779, 5.036, 6.237], [3.78, 7.554, 6.228], [1.258, -0.002, 6.223], [3.782, 2.524, 6.235], [1.259, 5.034, 6.237], [1.26, 2.519, 6.229], [0.003, 7.553, 7.117], [2.519, 5.037, 7.122], [5.037, 5.04, 7.127], [2.517, 7.558, 7.109], [5.042, 2.515, 7.126], [2.518, 2.516, 7.119], [-0.0, 6.298, 8.016], [0.003, 3.778, 8.018], [2.519, 6.301, 8.007], [2.522, 1.256, 8.016], [0.002, 1.254, 8.018], [2.52, 3.776, 8.014], [3.773, 6.294, 8.893], [3.777, 1.257, 8.903], [1.262, 6.297, 8.893], [3.774, 3.788, 8.902], [1.266, 1.258, 8.901], [1.268, 3.78, 8.903], [3.77, 2.523, 9.807], [1.267, 5.038, 9.806], [3.768, 7.554, 9.81], [3.766, 5.038, 9.813], [1.269, 0.002, 9.809], [1.27, 2.518, 9.819], [5.04, 2.518, 10.584], [2.524, 2.518, 10.63], [2.513, 5.031, 10.621], [0.001, 5.04, 10.639], [2.517, 7.561, 10.619], [5.036, 7.549, 10.635], [4.981, 6.297, 11.908], [2.551, 6.296, 12.114], [4.836, 2.517, 12.291], [2.587, 2.519, 12.504], [4.222, 0.575, 13.285], [4.223, 4.462, 13.283], [1.986, 4.434, 13.567], [1.984, 0.605, 13.567], [0.74, 6.295, 14.05], [0.761, 2.52, 14.248], [3.214, 6.296, 14.828], [3.259, 2.519, 14.89], [4.509, 0.626, 15.494], [4.51, 4.413, 15.493], [1.756, 0.621, 15.82], [1.756, 4.418, 15.82], [0.047, 2.519, 16.682], [0.061, 6.296, 16.632], [2.314, 2.519, 17.023], [2.328, 6.296, 17.009], [3.602, 0.623, 17.65], [3.6, 4.414, 17.648], [1.088, 0.631, 18.295], [1.087, 4.408, 18.293], [4.851, 2.519, 18.928], [4.845, 6.297, 18.894], [2.578, 2.518, 19.262], [2.575, 6.296, 19.254], [4.284, 0.626, 20.11], [4.281, 4.413, 20.108], [2.013, 0.631, 20.47], [2.011, 4.406, 20.462], [0.74, 2.519, 21.077], [0.741, 6.295, 21.051], [3.26, 2.522, 21.726], [3.258, 6.298, 21.728], [4.538, 0.638, 22.353], [4.546, 4.404, 22.35], [1.796, 0.629, 22.732], [1.8, 4.412, 22.72], [0.079, 2.518, 23.548], [0.121, 6.303, 23.485], [2.365, 2.514, 23.909], [2.388, 6.302, 23.948], [3.675, 0.624, 24.558], [3.663, 4.404, 24.535], [1.148, 0.618, 25.234], [1.111, 4.44, 25.152], [5.024, 2.547, 25.829], [4.767, 6.311, 25.666]]}}, {"contact_face": "(011)", "contact_strains_percent": [2.1, -4.7], "area_angstrom2": 38.0, "formula": "C120N12Ni30Si14", "electron_barrier_eV": 2.89, "hole_barrier_eV": 2.41, "interface_energy_J_per_m2": 3.64, "rough_electron_barriers_at_the_semiconductors_upper_and_lower_faces_from_the_field_in_its_middle_eV": [2.82, 2.96], "k_mesh": [6, 4, 1], "largest_force_eV_per_angstrom": 0.255, "relaxation_settled": true, "thickest_mixed_layer_angstrom": 0.0, "contact_atoms": 44, "contact_atoms_over_3.6_angstrom_from_the_semiconductors": 33, "structure_from_the_learned_potential": {"lattice_angstrom": [[5.035, 0.0, 0.0], [0.0, 7.553, 0.0], [1.166, -2.769, 32.683]], "species": ["Si", "Si", "Ni", "Ni", "Ni", "Ni", "Ni", "Ni", "Si", "Ni", "Ni", "Si", "N", "N", "N", "N", "N", "N", "C", "C", "C", "C", "C", "C", "C", "C", "C", "C", "C", "C", "C", "C", "C", "C", "C", "C", "C", "C", "C", "C", "C", "C", "C", "C", "C", "C", "C", "C", "C", "C", "C", "C", "C", "C", "C", "C", "C", "C", "C", "C", "C", "C", "C", "C", "C", "C", "C", "C", "C", "C", "C", "C", "C", "C", "C", "C", "C", "C", "C", "C", "C", "C", "C", "C", "C", "C", "C", "C", "C", "C", "C", "C", "C", "C", "C", "C", "C", "C", "C", "C", "C", "C", "C", "C", "C", "C", "C", "C", "C", "C", "C", "C", "C", "C", "C", "C", "C", "C", "C", "C", "C", "C", "C", "C", "C", "C", "C", "C", "C", "C", "C", "C", "C", "C", "C", "C", "C", "C", "N", "N", "N", "N", "N", "N", "Ni", "Ni", "Ni", "Ni", "Si", "Ni", "Si", "Ni", "Ni", "Si", "Si", "Ni", "Ni", "Ni", "Ni", "Ni", "Ni", "Ni", "Si", "Si", "Si", "Si", "Ni", "Ni", "Ni", "Ni", "Ni", "Ni", "Ni", "Ni", "Si", "Si"], "cartesian_positions_angstrom": [[4.983, 6.773, -12.726], [5.039, 3.093, -12.52], [2.345, 2.656, -12.365], [1.291, 5.016, -11.955], [3.744, 4.987, -11.84], [1.892, 0.043, -11.772], [4.224, 1.1, -11.677], [0.03, 6.396, -10.325], [2.509, 6.15, -10.223], [0.015, 3.733, -10.204], [2.512, 3.756, -10.18], [2.456, 1.434, -10.132], [3.779, 6.32, -8.89], [1.267, 6.309, -8.863], [3.791, 3.765, -8.85], [3.756, 1.281, -8.854], [1.246, 3.76, -8.833], [1.247, 1.291, -8.824], [3.77, 0.039, -8.025], [1.265, 0.035, -8.012], [3.783, 5.041, -8.02], [1.252, 5.044, -8.01], [3.782, 2.503, -8.003], [1.247, 2.505, -7.977], [5.034, 0.002, -7.131], [2.516, 5.04, -7.123], [-0.001, 5.04, -7.13], [2.518, -0.008, -7.113], [2.522, 2.52, -7.098], [5.03, 2.514, -7.098], [2.522, 6.295, -6.226], [5.03, 6.292, -6.241], [5.03, 3.785, -6.231], [2.522, 3.782, -6.228], [-0.002, 1.253, -6.224], [2.519, 1.252, -6.222], [3.778, 6.298, -5.332], [1.256, 6.289, -5.345], [1.26, 3.776, -5.345], [3.774, 1.256, -5.334], [1.258, 1.259, -5.337], [3.776, 3.772, -5.34], [1.257, 5.032, -4.452], [3.777, 5.028, -4.453], [1.261, 7.552, -4.457], [3.779, 0.006, -4.447], [1.259, 2.517, -4.451], [3.776, 2.515, -4.45], [2.518, 0.0, -3.561], [2.518, 2.518, -3.561], [2.518, 5.036, -3.561], [0.0, 0.0, -3.561], [0.0, 2.518, -3.561], [0.0, 5.036, -3.561], [2.518, 1.259, -2.67], [2.518, 3.777, -2.67], [2.518, 6.294, -2.67], [0.0, 1.259, -2.67], [0.0, 3.777, -2.67], [5.036, 6.294, -2.67], [3.777, 6.294, -1.78], [3.777, 1.259, -1.78], [3.777, 3.777, -1.78], [1.259, 6.294, -1.78], [1.259, 1.259, -1.78], [1.259, 3.777, -1.78], [3.777, 7.553, -0.89], [3.777, 2.518, -0.89], [3.777, 5.036, -0.89], [1.259, 7.553, -0.89], [1.259, 2.518, -0.89], [1.259, 5.036, -0.89], [0.0, 5.036, 0.0], [0.0, 0.0, 0.0], [0.0, 2.518, 0.0], [2.518, 5.036, 0.0], [2.518, 0.0, 0.0], [2.518, 2.518, 0.0], [0.0, 6.294, 0.89], [0.0, 1.259, 0.89], [0.0, 3.777, 0.89], [2.518, 6.294, 0.89], [2.518, 1.259, 0.89], [2.518, 3.777, 0.89], [1.259, 3.777, 1.78], [1.259, 6.294, 1.78], [1.259, 1.259, 1.78], [3.777, 3.777, 1.78], [3.777, 6.294, 1.78], [3.777, 1.259, 1.78], [1.259, 5.036, 2.67], [1.259, 7.553, 2.67], [1.259, 2.518, 2.67], [3.777, 5.036, 2.67], [3.777, 7.553, 2.67], [3.777, 2.518, 2.67], [2.518, 2.518, 3.561], [2.518, 5.036, 3.561], [2.518, 0.0, 3.561], [5.036, 2.518, 3.561], [5.036, 5.036, 3.561], [5.036, 0.0, 3.561], [2.514, 3.778, 4.45], [5.038, 3.779, 4.451], [5.036, 6.295, 4.45], [2.52, 1.258, 4.448], [2.52, 6.294, 4.448], [-0.002, 1.257, 4.449], [1.258, 3.773, 5.337], [1.262, 6.295, 5.336], [3.776, 3.778, 5.338], [3.778, 6.291, 5.34], [3.776, 1.252, 5.336], [1.259, 1.255, 5.334], [1.258, 2.515, 6.222], [3.777, 2.511, 6.218], [1.261, 5.035, 6.228], [1.259, 7.548, 6.227], [3.776, 5.039, 6.233], [3.775, 7.549, 6.234], [0.001, 2.514, 7.113], [2.515, 2.514, 7.106], [2.51, -0.001, 7.122], [2.516, 5.028, 7.122], [0.007, -0.008, 7.12], [0.003, 5.032, 7.119], [2.514, 1.265, 7.987], [0.004, 1.255, 7.992], [2.513, 3.768, 7.99], [-0.002, 3.773, 7.996], [2.518, 6.288, 8.019], [5.032, 6.287, 8.022], [3.772, 1.273, 8.861], [3.768, 3.751, 8.881], [3.777, 6.286, 8.906], [1.266, 1.295, 8.908], [1.26, 3.74, 8.903], [1.259, 6.294, 8.92], [3.771, 2.504, 9.682], [3.772, 0.027, 9.717], [1.267, 2.522, 9.714], [3.769, 4.996, 9.737], [1.27, 0.02, 9.764], [1.263, 5.021, 9.757], [5.015, 0.191, 11.072], [5.034, 4.837, 11.114], [2.565, 0.162, 11.162], [2.51, 4.89, 11.146], [3.918, 2.369, 11.47], [1.199, 2.536, 11.678], [3.823, 6.202, 12.532], [1.134, 6.4, 12.668], [3.781, 3.976, 13.104], [1.417, 4.274, 13.222], [1.662, 0.907, 13.249], [4.127, 0.711, 13.287], [0.41, 2.59, 14.301], [2.635, 6.372, 14.5], [0.004, 5.872, 14.71], [2.898, 2.214, 14.719], [1.088, 0.525, 15.479], [1.826, 4.323, 15.492], [3.872, 0.271, 15.653], [4.109, 4.006, 15.585], [1.292, 6.162, 16.68], [1.692, 2.402, 16.612], [4.406, 2.118, 16.788], [3.58, 5.825, 16.806], [0.359, 4.271, 17.634], [2.563, 0.432, 17.608], [-0.001, 7.533, 18.024], [2.864, 3.797, 18.176], [1.059, 2.105, 18.701], [1.816, 5.987, 18.948], [3.786, 1.842, 18.946], [4.181, 5.646, 19.03]]}, "structure_relaxed_in_r2scan": {"lattice_angstrom": [[5.035, 0.0, 0.0], [0.0, 7.553, 0.0], [1.218, -2.721, 32.72]], "species": ["Si", "Si", "Ni", "Ni", "Ni", "Ni", "Ni", "Ni", "Si", "Ni", "Ni", "Si", "N", "N", "N", "N", "N", "N", "C", "C", "C", "C", "C", "C", "C", "C", "C", "C", "C", "C", "C", "C", "C", "C", "C", "C", "C", "C", "C", "C", "C", "C", "C", "C", "C", "C", "C", "C", "C", "C", "C", "C", "C", "C", "C", "C", "C", "C", "C", "C", "C", "C", "C", "C", "C", "C", "C", "C", "C", "C", "C", "C", "C", "C", "C", "C", "C", "C", "C", "C", "C", "C", "C", "C", "C", "C", "C", "C", "C", "C", "C", "C", "C", "C", "C", "C", "C", "C", "C", "C", "C", "C", "C", "C", "C", "C", "C", "C", "C", "C", "C", "C", "C", "C", "C", "C", "C", "C", "C", "C", "C", "C", "C", "C", "C", "C", "C", "C", "C", "C", "C", "C", "C", "C", "C", "C", "C", "C", "N", "N", "N", "N", "N", "N", "Ni", "Ni", "Ni", "Ni", "Si", "Ni", "Si", "Ni", "Ni", "Si", "Si", "Ni", "Ni", "Ni", "Ni", "Ni", "Ni", "Ni", "Si", "Si", "Si", "Si", "Ni", "Ni", "Ni", "Ni", "Ni", "Ni", "Ni", "Ni", "Si", "Si"], "cartesian_positions_angstrom": [[4.987, 6.792, -12.742], [5.072, 3.117, -12.584], [2.349, 2.695, -12.421], [1.28, 5.025, -11.972], [3.759, 4.993, -11.86], [1.926, 0.028, -11.787], [4.225, 1.153, -11.751], [0.033, 6.413, -10.371], [2.509, 6.152, -10.223], [0.015, 3.73, -10.231], [2.523, 3.751, -10.201], [2.48, 1.399, -10.129], [3.779, 6.305, -8.894], [1.27, 6.291, -8.86], [3.799, 3.761, -8.853], [3.763, 1.265, -8.848], [1.247, 3.755, -8.838], [1.252, 1.274, -8.834], [3.775, 0.022, -8.034], [1.265, 0.02, -8.022], [3.783, 5.037, -8.026], [1.25, 5.034, -8.013], [3.782, 2.493, -8.01], [1.252, 2.495, -7.998], [5.035, 0.004, -7.139], [2.518, 5.027, -7.125], [-0.002, 5.034, -7.127], [2.521, -0.001, -7.12], [2.52, 2.522, -7.11], [5.034, 2.507, -7.113], [2.52, 6.292, -6.239], [5.034, 6.298, -6.242], [5.032, 3.772, -6.232], [2.52, 3.772, -6.228], [0.001, 1.252, -6.23], [2.52, 1.259, -6.226], [3.778, 6.293, -5.346], [1.259, 6.292, -5.347], [1.258, 3.778, -5.341], [3.779, 1.256, -5.338], [1.259, 1.257, -5.337], [3.776, 3.777, -5.337], [1.258, 5.035, -4.452], [3.778, 5.036, -4.451], [1.258, 7.549, -4.452], [3.777, -0.003, -4.452], [1.258, 2.519, -4.45], [3.777, 2.516, -4.449], [2.518, 0.0, -3.561], [2.518, 2.518, -3.561], [2.518, 5.036, -3.561], [0.0, 0.0, -3.561], [0.0, 2.518, -3.561], [0.0, 5.036, -3.561], [2.518, 1.259, -2.67], [2.518, 3.777, -2.67], [2.518, 6.294, -2.67], [0.0, 1.259, -2.67], [0.0, 3.777, -2.67], [5.036, 6.294, -2.67], [3.777, 6.294, -1.78], [3.777, 1.259, -1.78], [3.777, 3.777, -1.78], [1.259, 6.294, -1.78], [1.259, 1.259, -1.78], [1.259, 3.777, -1.78], [3.777, 7.553, -0.89], [3.777, 2.518, -0.89], [3.777, 5.036, -0.89], [1.259, 7.553, -0.89], [1.259, 2.518, -0.89], [1.259, 5.036, -0.89], [0.0, 5.036, 0.0], [0.0, 0.0, 0.0], [0.0, 2.518, 0.0], [2.518, 5.036, 0.0], [2.518, 0.0, 0.0], [2.518, 2.518, 0.0], [0.0, 6.294, 0.89], [0.0, 1.259, 0.89], [0.0, 3.777, 0.89], [2.518, 6.294, 0.89], [2.518, 1.259, 0.89], [2.518, 3.777, 0.89], [1.259, 3.777, 1.78], [1.259, 6.294, 1.78], [1.259, 1.259, 1.78], [3.777, 3.777, 1.78], [3.777, 6.294, 1.78], [3.777, 1.259, 1.78], [1.259, 5.036, 2.67], [1.259, 7.553, 2.67], [1.259, 2.518, 2.67], [3.777, 5.036, 2.67], [3.777, 7.553, 2.67], [3.777, 2.518, 2.67], [2.518, 2.518, 3.561], [2.518, 5.036, 3.561], [2.518, 0.0, 3.561], [5.036, 2.518, 3.561], [5.036, 5.036, 3.561], [5.036, 0.0, 3.561], [2.514, 3.778, 4.45], [5.035, 3.778, 4.449], [5.033, 6.294, 4.451], [2.516, 1.257, 4.45], [2.519, 6.294, 4.451], [-0.0, 1.257, 4.45], [1.256, 3.78, 5.342], [1.258, 6.292, 5.34], [3.776, 3.782, 5.338], [3.775, 6.296, 5.344], [3.775, 1.257, 5.34], [1.258, 1.256, 5.342], [1.258, 2.518, 6.224], [3.777, 2.521, 6.221], [1.259, 5.038, 6.236], [1.257, 7.546, 6.232], [3.774, 5.038, 6.235], [3.776, 7.552, 6.236], [0.0, 2.524, 7.113], [2.518, 2.522, 7.112], [2.514, 0.004, 7.127], [2.516, 5.037, 7.131], [0.0, 0.004, 7.129], [-0.001, 5.036, 7.129], [2.512, 1.268, 8.002], [-0.002, 1.267, 8.002], [2.513, 3.775, 8.007], [-0.002, 3.777, 8.01], [2.517, 6.296, 8.026], [5.034, 6.296, 8.027], [3.772, 1.282, 8.89], [3.771, 3.764, 8.906], [3.775, 6.294, 8.924], [1.256, 1.301, 8.916], [1.256, 3.748, 8.923], [1.262, 6.299, 8.929], [3.766, 2.517, 9.697], [3.771, 0.039, 9.732], [1.268, 2.525, 9.729], [3.772, 5.002, 9.756], [1.277, 0.022, 9.762], [1.259, 5.03, 9.768], [5.041, 0.159, 11.083], [5.05, 4.859, 11.157], [2.549, 0.208, 11.181], [2.491, 4.867, 11.19], [3.706, 2.444, 11.514], [1.067, 2.504, 11.703], [3.816, 6.247, 12.593], [1.165, 6.435, 12.669], [3.785, 4.057, 13.182], [1.37, 4.294, 13.212], [1.674, 0.937, 13.307], [4.117, 0.82, 13.198], [0.43, 2.622, 14.337], [2.644, 6.538, 14.517], [0.023, 5.942, 14.719], [2.932, 2.224, 14.778], [1.122, 0.602, 15.563], [1.897, 4.404, 15.435], [3.959, 0.335, 15.67], [4.147, 4.069, 15.608], [1.369, 6.227, 16.683], [1.692, 2.518, 16.621], [4.444, 2.193, 16.816], [3.614, 5.894, 16.822], [0.434, 4.372, 17.618], [2.603, 0.531, 17.613], [0.05, 7.567, 18.056], [2.943, 3.831, 18.209], [1.095, 2.191, 18.72], [1.895, 6.033, 18.963], [3.849, 1.889, 18.972], [4.217, 5.688, 19.04]]}}], "notes_on_the_results": {"notes": ["the search could add or remove atoms at the chemical potentials given, as if from a reservoir, and the interface energy includes what that gained; had the two crystals been their only source, with pure elements left over, the same cells would give 3.90 J/m², or less if those elements reacted in turn"]}, "run_times": ["structure search with the learned potential PET-MAD, 3 runs (176 to 234 atoms): 1,479 to 1,581 s each on 16 vCPUs (AMD EPYC, Intel Xeon).", "r²SCAN relaxation in our DFT code, 3 runs (176 to 234 atoms): 361 to 1,023 s each on 16 vCPUs (AMD EPYC, Intel Xeon).", "r²SCAN single point in our DFT code, 3 runs (176 to 234 atoms): 1,272 to 3,475 s each on 16 vCPUs (AMD EPYC, Intel Xeon)."]}